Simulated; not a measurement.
{"formula": "Mn2Pt4Zn3", "space_group": "C2/m", "property": "electric field gradients and quadrupole couplings", "method": {"name": "r²SCAN", "program": "dft", "known_error": "These runs use the DFT code's usual PAW data, as the ground state did."}, "notes": ["The gradients are for atoms at rest. Vzz is the tensor's principal value of largest size. A coupling is the size of eQVzz/h, for the isotope's tabulated quadrupole moment Q (Stone, IAEA, INDC(NDS)-0833, 2021). A site's number counts its element's sites in the structure's order.", "Spin–orbit coupling is left out, which can move the gradients at and beside Pt. In our tests it moved some heavy elements' by next to nothing, and Bi's in Bi₂Se₃ by over half.", "The gradients are those of the magnetic state, whose order, uneven filling of the orbitals or slight distortion can give a site a gradient or an asymmetry that the structure's symmetry forbids. Where it makes a site's atoms differ, the largest is given. An NQR line leaves out the hyperfine field of that order, which would split it.", "The remaining notes are on the crystal's structure and ground state.", "r²SCAN can give a metal moments that are too large, or that the real one lacks, and can choose the wrong order."], "caution": "Some of these results are doubtful; see the notes after them.", "values": {"sites": {"Mn": {"Vzz_1e21_V_per_m2": 3.14, "asymmetry": 0.49, "isotope": "55Mn", "quadrupole_coupling_size_MHz": 25.1, "highest_NQR_line_MHz": 7.21}, "Pt1": {"Vzz_1e21_V_per_m2": -7.94, "asymmetry": 0.98}, "Pt2": {"Vzz_1e21_V_per_m2": 15.7, "asymmetry": 0.28, "Vzz_axis": "at 48° to its shortest bond (to Mn)"}, "Zn1": {"Vzz_1e21_V_per_m2": -2.01, "asymmetry": 0.68, "isotope": "67Zn", "quadrupole_coupling_size_MHz": 5.93, "highest_NQR_line_MHz": 1.65}, "Zn2": {"Vzz_1e21_V_per_m2": -2.08, "asymmetry": 0.41, "isotope": "67Zn", "quadrupole_coupling_size_MHz": 6.13, "highest_NQR_line_MHz": 1.78}}}, "structure": {"cell": {"a": 8.227, "b": 3.971, "c": 8.198, "beta": 103.72}, "sites": [["Mn", "4i", 0.3252, 0, 0.7789], ["Pt", "4i", 0.0148, 0, 0.331], ["Pt", "4i", 0.336, 0, 0.1118], ["Zn", "2a", 0, 0, 0], ["Zn", "4i", 0.3422, 0, 0.4454]], "relaxed_in": "r²SCAN", "starting_structure": "a calculated one from the Alexandria database"}, "ground_state": {"method": "r²SCAN", "program": "dft", "energy_above_hull_meV_per_atom": 50, "magnetic_order": "antiferromagnetic"}, "notes_on_the_results": {"notes": ["By Löwdin's projections in the DFT code, Pt1's d orbitals hold 9.25 electrons, and dxy + dx²−y² − (dxz + dyz)/2 − dz² is +0.01, with z along the axis of Vzz; Pt2's d orbitals hold 9.23 electrons, and dxy + dx²−y² − (dxz + dyz)/2 − dz² is −0.04, with z along the axis of Vzz. These counts move charge from anions to cations, so they compare only between sites with like neighbours, and to about 0.03 electron. A positive imbalance makes Vzz more positive, but uneven p orbitals, which aren't counted, often outweigh it.", "The gradient at Pt1 and Pt2 is what is left of large parts that cancel.", "At Mn, Zn1 and Zn2, a coarser mesh of k-points may change the gradient by up to a quarter, or by 0.04 × 10²¹ V/m² where it is small.", "We haven't compared a gradient at Pt1 and Pt2 with measurement, so the known error doesn't cover it.", "Where the asymmetry is near 1, Vzz's sign and axis say little."]}, "run_times": {"this_property": ["r²SCAN single point with electric field gradients (18 atoms, 768 k-points, spin-polarised): 3.0 min on 16 vCPUs (Intel Xeon).", "r²SCAN single point with electric field gradients on a coarser k-mesh as a check (18 atoms, 405 k-points, spin-polarised): 84 s on 16 vCPUs (Intel Xeon).", "r²SCAN single point (18 atoms, 405 k-points, spin-polarised): 71 s on 16 vCPUs (AMD EPYC).", "Together these used 89 vCPU-minutes."]}}